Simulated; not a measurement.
{"formula": "Nb2Ga5", "space_group": "P4/mbm", "property": "electric field gradients and quadrupole couplings", "method": {"name": "r²SCAN", "program": "dft", "known_error": "In our tests on 74 crystals, 83 quadrupole couplings of various elements lay typically 10% from the measured ones, and within 25% four times in five, though small ones can be far off."}, "notes": ["The gradients are for atoms at rest. Vzz is the tensor's principal value of largest size. A coupling is the size of eQVzz/h, for the isotope's tabulated quadrupole moment Q (Stone, IAEA, INDC(NDS)-0833, 2021). A site's number counts its element's sites in the structure's order."], "caution": "Some of these results are doubtful; see the notes after them.", "values": {"sites": {"Nb": {"Vzz_1e21_V_per_m2": -9.15, "asymmetry": 0.41, "isotope": "93Nb", "quadrupole_coupling_size_MHz": 70.8, "highest_NQR_line_MHz": 11.6}, "Ga1": {"Vzz_1e21_V_per_m2": -11.4, "asymmetry": 0.74, "Vzz_axis": "at right angles to c", "isotope": "69Ga", "quadrupole_coupling_size_MHz": 47.1, "highest_NQR_line_MHz": 25.6}, "Ga2": {"Vzz_1e21_V_per_m2": -9.81, "asymmetry": 0.93, "Vzz_axis": "at right angles to c", "isotope": "69Ga", "quadrupole_coupling_size_MHz": 40.5, "highest_NQR_line_MHz": 23.0}}}, "structure": {"cell": {"a": 9.219, "c": 2.804}, "sites": [["Nb", "4g", 0.1811, 0.6811, 0], ["Ga", "2c", 0, 0.5, 0.5], ["Ga", "8j", 0.0592, 0.2076, 0.5]], "relaxed_in": "r²SCAN", "starting_structure": "a calculated one, made by putting other elements into a structure from the Materials Project or the Crystallography Open Database and relaxing it with the learned potential PET-OMat"}, "ground_state": {"method": "r²SCAN", "program": "dft", "energy_above_hull_meV_per_atom": 51, "magnetic_order": "none"}, "notes_on_the_results": {"notes": ["By Löwdin's projections, Ga1's p orbital along the axis of Vzz holds 0.84 electrons, and the two across it 0.62 each on average; Ga2's p orbital along the axis of Vzz holds 0.83 electrons, and the two across it 0.63 each on average. These counts move charge from anions to cations, so they compare only between sites with like neighbours, and to about 0.03 electron. In our tests such counts followed large changes of a gradient, but not always those of about 10%.", "At Nb, a coarser mesh of k-points may change the gradient by up to a quarter, or by 0.04 × 10²¹ V/m² where it is small.", "Where the asymmetry is near 1, Vzz's sign and axis say little."]}, "run_times": {"this_property": ["r²SCAN single point with electric field gradients (14 atoms, 750 k-points): 14 s on 16 vCPUs (AMD EPYC).", "r²SCAN single point with electric field gradients (14 atoms, 352 k-points): 36 s on 4 vCPUs (AMD EPYC).", "r²SCAN single point (14 atoms, 352 k-points): 47 s on 4 vCPUs (AMD EPYC).", "Together these used 9.3 vCPU-minutes."]}}